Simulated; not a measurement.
{"reaction": "TaCl4(NEt2) → TaCl4 + NEt2", "what": "Loss of NEt2 from tetrachloro(diethylamido)tantalum as a radical, in the gas", "ligands": {"NEt2": "diethylamido"}, "about": "Each species is calculated as one uncharged molecule in vacuum, in its lowest form found, whatever its form in a real solid, liquid or vapour. Molecules are chosen to fill series, and some have never been made.", "series": ["Loss of X from TaCl4X as a radical, in the gas", "Loss of NEt2 from Ta(NEt2)Z4 as a radical, in the gas"], "method": {"program": "The DFT code, in Gaussian basis sets, with all electrons and scalar relativity (X2C).", "structures": "Shapes, conformers and spins were searched with the learned potential OrbMol-v2. The lowest few of each spin were then relaxed in PBE0-D3(BJ), which also gave the harmonic vibrations. That used x2c-TZVPPall on C and H, and the energies' basis on other atoms.", "energies": "Single points on those structures, each with a search for lower electronic states, in x2c-TZVPPall (quadruple zeta from K on) with added diffuse functions, and with no counterpoise correction. Open shells are unrestricted, and so is a singlet where that lowers it. Each species has the spin that is lowest in ωB97M-V, which is the main method. ωB97M(2) is a double hybrid. Its second-order term can fail badly for a partly filled d shell, above all in the first row.", "CCSD(T)": "On restricted Hartree–Fock orbitals, in x2c-TZVPPall, plus MP2's change on going to x2c-QZVPPall with added diffuse functions. Hf to Hg instead have cc-pwCVTZ-PP and cc-pwCVQZ-PP, with core potentials. The valence is correlated, with any shells just under it, and the rest is frozen. It isn't extrapolated to a complete basis.", "thermal_terms": "An ideal gas at 1 bar, of rigid rotors with PBE0-D3(BJ)'s unscaled harmonic vibrations. The entropy of modes under about 100 cm⁻¹ is damped by Grimme's formula. Only one conformer counts, so entropies and free energies of floppy molecules are rough. All the methods share these terms, and the spin–orbit shift.", "charges_and_bond_orders": "Intrinsic charges and spin populations come from the DFT code's own form of intrinsic atomic orbitals, and bond orders are Wiberg–Mayer indices in similar orbitals.", "spin_orbit_coupling": "Its shift is that of self-consistent two-component PBE0, in a triple-zeta basis with spin–orbit core potentials on heavy atoms. A light degenerate radical has its first-order lowering instead, and a free F, Cl or Br atom has its hydride's shift plus that lowering (an atom's from the DFT code's built-in PBE atom)."}, "check_against_measurements": "This reaction counts as unchecked, as the check had too few cases like it. On 30 measured transition metals' bond enthalpies (nearly all to F, Cl or methyl, and none of them to Zr or Hf), ωB97M-V is off by a mean of 18 kJ/mol (4.8%), and passes the marks that were set beforehand.", "check_of_the_search": "Of 139 random reactions that were searched again, with 2.5 times the effort and other random starts, 0 of 263 species and 2 of 32 saddles came out over 4 kJ/mol lower. The largest fall in a barrier was 41 kJ/mol (13%). The reaction enthalpies moved by a mean of 0.1 kJ/mol (0.04%). That leaves out 1 whose repeat hadn't ended.", "products_less_reactants": {"enthalpy_at_298_K_kJ_per_mol": {"ωB97M-V": 299.6, "PBE0-D3(BJ)": 300.1, "r²SCAN-D4": 295.4, "ωB97M(2)": 324.5, "CCSD(T)": 322.9}, "agreement": "The 5 values agree on its sign. They span 29 kJ/mol, or 10% of ωB97M-V's.", "its_parts_kJ_per_mol": {"ωB97M-V electronic energy": 315.7, "spin–orbit shift": -2.6, "PBE0-D3(BJ) zero-point energy": -14.8, "heating to 298 K": 1.4}, "PBE0-D3(BJ)_entropy_at_298_K_J_per_mol_K": 198, "ωB97M-V_Gibbs_energy_at_1_bar_kJ_per_mol": {"298 K": 240, "500 K": 200, "700 K": 160}, "D3(BJ)_dispersion's_part_of_PBE0's_value_kJ_per_mol": 29.2}, "the_broken_bond_in_PBE0-D3(BJ)": {"ligand": "NEt2", "distances_Å": {"Ta–N": 1.896}, "bond_order": 1.26, "relaxed_force_constant_N_per_m": 452, "ligand's_intrinsic_charge_e": -0.01, "ligand's_Bader_charge_e": -0.28, "electronic_energy_to_part_the_unrelaxed_fragments_kJ_per_mol": 445, "their_relaxation_afterwards_kJ_per_mol": {"the rest": -109, "the ligand": -20}}, "ceilings_on_the_rate": {"method": "A rough ceiling, as no path was searched: the equilibrium constant, times the rate at which the two products would rejoin if every collision of hard spheres 5 Å across did so, and at most kT/h. A barrier to rejoining, a change of spin or the need to line up makes the real rate lower, perhaps by powers of ten. It's the forward rate alone, in the high-pressure limit, so a small molecule at a reactor's pressure can be far slower, and a surface far faster. The rates aren't checked against measurements, and an error of 10 kJ/mol changes one 8-fold at 300 °C. The methods share their entropies, whose error can be tenfold too, and isn't in the spread.", "200 °C": {"log10_of_the_rate_per_s": {"ωB97M-V": -13.0, "PBE0-D3(BJ)": -13.0, "r²SCAN-D4": -12.5, "ωB97M(2)": -15.7, "CCSD(T)": -15.5}, "spread_across_methods_in_powers_of_ten": 3.2, "in_ωB97M-V": {"set_by": "the products' parting", "ΔH_kJ_per_mol": 298, "log10_of_the_prefactor_of_exp(−ΔH/RT)_per_s": 19.9}}, "300 °C": {"log10_of_the_rate_per_s": {"ωB97M-V": -7.2, "PBE0-D3(BJ)": -7.3, "r²SCAN-D4": -6.8, "ωB97M(2)": -9.5, "CCSD(T)": -9.3}, "spread_across_methods_in_powers_of_ten": 2.7, "in_ωB97M-V": {"set_by": "the products' parting", "ΔH_kJ_per_mol": 297, "log10_of_the_prefactor_of_exp(−ΔH/RT)_per_s": 19.8}}, "400 °C": {"log10_of_the_rate_per_s": {"ωB97M-V": -3.2, "PBE0-D3(BJ)": -3.2, "r²SCAN-D4": -2.9, "ωB97M(2)": -5.1, "CCSD(T)": -5.0}, "spread_across_methods_in_powers_of_ten": 2.3, "in_ωB97M-V": {"set_by": "the products' parting", "ΔH_kJ_per_mol": 295, "log10_of_the_prefactor_of_exp(−ΔH/RT)_per_s": 19.7}}}, "species": [{"species": "TaCl4(NEt2)", "name": "tetrachloro(diethylamido)tantalum", "formula": "C4H10Cl4NTa", "spin": "singlet", "starts_relaxed": {"by the learned potential": 36, "by DFT, until clearly higher": 4}, "in_PBE0-D3(BJ)": {"bonds_to_the_centre": [{"ligand": "Cl", "count": 2, "distances_Å": {"Ta–Cl": 2.338}, "bond_order": 0.87, "relaxed_force_constant_N_per_m": 192, "ligand's_intrinsic_charge_e": -0.36}, {"ligand": "Cl", "count": 2, "distances_Å": {"Ta–Cl": 2.31}, "bond_order": 0.95, "relaxed_force_constant_N_per_m": 201, "ligand's_intrinsic_charge_e": -0.32}, {"ligand": "NEt2", "count": 1, "distances_Å": {"Ta–N": 1.896}, "bond_order": 1.26, "relaxed_force_constant_N_per_m": 452, "ligand's_intrinsic_charge_e": -0.01}], "angles_degrees": {"Cl–Ta–Cl": [87, 88, 141, 166], "Cl–Ta–N": [97, 109]}, "centre's_charge_e": {"intrinsic": 1.37, "Bader": 2.62}, "dipole_moment_D": 4.98, "highest_filled_level_eV": -7.91, "orbital_gap_eV": 5.02, "zero_point_energy_kJ_per_mol": 380.0, "entropy_at_298_K_J_per_mol_K": 521, "strongest_harmonic_infrared_bands_[cm⁻¹,km/mol]": [[354, 154], [383, 143], [934, 57], [1031, 67], [3143, 55]], "atoms_Å": "Ta 0.000 0.000 0.000; Cl -0.223 -1.907 1.335; Cl 0.218 1.511 -1.771; Cl -2.173 -0.341 -0.706; Cl 2.160 -0.693 -0.434; C -0.033 3.752 1.260; C -0.831 2.468 1.362; N 0.015 1.274 1.404; C 0.875 1.108 2.579; C 0.089 0.888 3.856; H 0.582 3.923 2.145; H -0.715 4.598 1.163; H 0.614 3.731 0.382; H -1.497 2.380 0.502; H -1.472 2.469 2.248; H 1.525 1.984 2.658; H 1.530 0.254 2.399; H -0.566 0.022 3.758; H 0.779 0.704 4.680; H -0.516 1.757 4.118"}}, {"species": "TaCl4", "name": "tantalum tetrachloride", "formula": "Cl4Ta", "spin": "doublet", "⟨S²⟩_in_ωB97M-V": 0.752, "starts_relaxed": {"by the learned potential": 16, "by DFT, until clearly higher": 5}, "in_PBE0-D3(BJ)": {"bonds_to_the_centre": [{"ligand": "Cl", "count": 4, "distances_Å": {"Ta–Cl": 2.266}, "bond_order": 1.06, "relaxed_force_constant_N_per_m": 278, "ligand's_intrinsic_charge_e": -0.29}], "angles_degrees": {"Cl–Ta–Cl": [103, 124]}, "centre's_charge_e": {"intrinsic": 1.15, "Bader": 2.23}, "centre's_intrinsic_spin_population": 0.91, "dipole_moment_D": 0.0, "highest_filled_level_eV": -5.84, "orbital_gap_eV": 2.72, "zero_point_energy_kJ_per_mol": 12.6, "entropy_at_298_K_J_per_mol_K": 382, "strongest_harmonic_infrared_bands_[cm⁻¹,km/mol]": [[107, 7], [392, 58], [406, 204]], "atoms_Å": "Ta 0.000 0.000 0.000; Cl 0.661 -1.938 -0.971; Cl 1.082 1.975 -0.246; Cl 0.254 -0.437 2.209; Cl -1.998 0.399 -0.992"}}, {"species": "NEt2", "name": "diethylaminyl radical", "formula": "C4H10N", "smiles": "CC[N]CC", "spin": "doublet", "⟨S²⟩_in_ωB97M-V": 0.754}], "run_times": ["search over shapes, conformers and spins, with the learned potential OrbMol-v2, 3 runs (5 to 20 atoms): 29 to 228 s each on 4 vCPUs (AMD EPYC).", "PBE0-D3(BJ) relaxations and vibrations, in the DFT code (20 atoms): 522 s on 16 vCPUs (AMD EPYC).", "single points in four functionals, with PBE0's charges and bond orders, in the DFT code (20 atoms): 167 s on 16 vCPUs (AMD EPYC).", "PBE0-D3(BJ) relaxations and vibrations, in the DFT code, 2 runs (5 to 15 atoms): 48 to 1,761 s each on 4 vCPUs (AMD EPYC).", "single points in four functionals, with PBE0's charges and bond orders, in the DFT code, 2 runs (5 to 15 atoms): 64 to 140 s each on 4 vCPUs (AMD EPYC).", "PBE0 single points without and with spin–orbit coupling, in the DFT code (20 atoms): 48 s on 8 vCPUs (AMD EPYC).", "CCSD(T) in a triple-zeta basis, and MP2 in a quadruple-zeta one, in the DFT code (20 atoms): 35 s on one H200.", "PBE0 single points without and with spin–orbit coupling, in the DFT code, 2 runs (5 to 15 atoms): 47 to 57 s each on 4 vCPUs (AMD EPYC).", "CCSD(T) in a triple-zeta basis, and MP2 in a quadruple-zeta one, in the DFT code, 2 runs (5 to 15 atoms): 129 to 214 s each on 16 vCPUs (AMD EPYC).", "PBE0-D3(BJ) single points of the two unrelaxed fragments, in the DFT code (5 atoms): 18 s on 8 vCPUs (AMD EPYC)."]}